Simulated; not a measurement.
{"series": "Li on Al's site in different crystals, at a charge of −2, as a scatterer of heat", "what_changes": "the host, in order of its own conductivity", "about": "These values are gathered from the members' own records, and the series may have further members that aren't given here. A pair of members is compared in the methods that have both. The methods disagree on it if two put it in opposite orders, each by more than any stated margin, and it's otherwise too close to tell if one is within that margin. Signs are counted likewise. A percentage is null where the mean size is within the margin. Agreement between methods doesn't show that they're right.", "quantities": [{"quantity": "the thermal resistivity that 1e20 defects per cm³ add at 300 K, in m K/kW", "methods_and_checks": ["Each value is from VASP's force constants in that method, our T-matrix for one defect, and phono3py's Boltzmann equation, with our own sum over the three lowest branches. HSE06 and PBEsol take part of their force constants from r²SCAN, so the three aren't independent. Scattering by free carriers is left out, and for dopants that give them the measured added resistivity is typically four times r²SCAN's. For other impurities r²SCAN's is typically off by a factor of 1.6, either way. Both missed our pass mark of 1.5. Defects nearly always lower the conductivity, so the tally of signs says little here."], "members": [{"member": "Al2O3", "r²SCAN": 3.07, "HSE06": 3.14, "PBEsol": 3.25}, {"member": "AlAs", "r²SCAN": 15.3, "HSE06": 15.7, "PBEsol": 17.7}, {"member": "AlN", "r²SCAN": 1.64, "HSE06": 1.67, "PBEsol": 1.86}], "agreement": {"all methods": {"on_each_member's_sign": {"agree": 3, "disagree": 0}, "on_each_pair's_order": {"agree": 3, "disagree": 0}}, "HSE06 against r²SCAN": {"on_each_member's_sign": {"agree": 3, "disagree": 0}, "on_each_pair's_order": {"agree": 3, "disagree": 0}, "mean_difference": 0.167, "mean_absolute_difference_as_percent_of_the_mean_size": 2.5, "mean_absolute_difference_in_changes_between_members_as_percent_of_their_mean_size": 2.7}, "PBEsol against r²SCAN": {"on_each_member's_sign": {"agree": 3, "disagree": 0}, "on_each_pair's_order": {"agree": 3, "disagree": 0}, "mean_difference": 0.933, "mean_absolute_difference_as_percent_of_the_mean_size": 14.0, "mean_absolute_difference_in_changes_between_members_as_percent_of_their_mean_size": 16.3}}}, {"quantity": "the fall in the conductivity, as a mean over directions, at 300 K with 1e20 defects per cm³, in per cent", "methods_and_checks": ["Each value is from VASP's force constants in that method, our T-matrix for one defect, and phono3py's Boltzmann equation, with our own sum over the three lowest branches. HSE06 and PBEsol take part of their force constants from r²SCAN, so the three aren't independent. Scattering by free carriers is left out, and for dopants that give them the measured added resistivity is typically four times r²SCAN's. For other impurities r²SCAN's is typically off by a factor of 1.6, either way. Both missed our pass mark of 1.5. Defects nearly always lower the conductivity, so the tally of signs says little here."], "members": [{"member": "Al2O3", "r²SCAN": 10.7, "HSE06": 10.3, "PBEsol": 10.4}, {"member": "AlAs", "r²SCAN": 60.5, "HSE06": 61.0, "PBEsol": 55.6}, {"member": "AlN", "r²SCAN": 35.8, "HSE06": 35.8, "PBEsol": 36.4}], "agreement": {"margin": 1.0, "all methods": {"on_each_member's_sign": {"agree": 3, "disagree": 0}, "on_each_pair's_order": {"agree": 3, "disagree": 0}}, "HSE06 against r²SCAN": {"on_each_member's_sign": {"agree": 3, "disagree": 0}, "on_each_pair's_order": {"agree": 3, "disagree": 0}, "mean_difference": 0.0333, "mean_absolute_difference_as_percent_of_the_mean_size": 0.8, "mean_absolute_difference_in_changes_between_members_as_percent_of_their_mean_size": 1.8}, "PBEsol against r²SCAN": {"on_each_member's_sign": {"agree": 3, "disagree": 0}, "on_each_pair's_order": {"agree": 3, "disagree": 0}, "mean_difference": -1.53, "mean_absolute_difference_as_percent_of_the_mean_size": 5.4, "mean_absolute_difference_in_changes_between_members_as_percent_of_their_mean_size": 11.0}}}, {"quantity": "the guest's mean stiffness against being moved alone, as a change in per cent from that of the atom that it replaces", "methods_and_checks": ["Each value is from VASP's force constants in that method, our T-matrix for one defect, and phono3py's Boltzmann equation, with our own sum over the three lowest branches. HSE06 and PBEsol take part of their force constants from r²SCAN, so the three aren't independent. Scattering by free carriers is left out, and for dopants that give them the measured added resistivity is typically four times r²SCAN's. For other impurities r²SCAN's is typically off by a factor of 1.6, either way. Both missed our pass mark of 1.5."], "members": [{"member": "Al2O3", "r²SCAN": -72.0, "HSE06": -73.0, "PBEsol": -73.0}, {"member": "AlAs", "r²SCAN": -58.0, "HSE06": -59.0, "PBEsol": -56.0}, {"member": "AlN", "r²SCAN": -72.0, "HSE06": -73.0, "PBEsol": -72.0}], "agreement": {"margin": 2.0, "all methods": {"on_each_member's_sign": {"agree": 3, "disagree": 0}, "on_each_pair's_order": {"agree": 2, "disagree": 0, "too_close_to_tell": 1}}, "HSE06 against r²SCAN": {"on_each_member's_sign": {"agree": 3, "disagree": 0}, "on_each_pair's_order": {"agree": 2, "disagree": 0, "too_close_to_tell": 1}, "mean_difference": -1.0, "mean_absolute_difference_as_percent_of_the_mean_size": 1.5, "mean_absolute_difference_in_changes_between_members_as_percent_of_their_mean_size": 0.0}, "PBEsol against r²SCAN": {"on_each_member's_sign": {"agree": 3, "disagree": 0}, "on_each_pair's_order": {"agree": 2, "disagree": 0, "too_close_to_tell": 1}, "mean_difference": 0.333, "mean_absolute_difference_as_percent_of_the_mean_size": 1.5, "mean_absolute_difference_in_changes_between_members_as_percent_of_their_mean_size": 21.4}}}]}